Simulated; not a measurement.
{"title": "an adsorbed TaCl taking Cl from the terrace, and leaving as TaCl₂, on Ta(110) with 4 Cl on the cell's terrace", "sort": "a metal adatom's uptake of a ligand, and its desorption", "process": "chemical etching, by neutral molecules or atoms in a vacuum, with no ions, light or solvent", "equation": "*TaCl + *Cl → TaCl₂(g)", "notation": "A star marks an atom or group that is bound to the metal, and (g) one molecule in the gas. The adatom is written with every ligand that touches it, whether or not that also touches the terrace.", "surface": "Ta(110), with one Ta adatom as *TaCl, and 4 further Cl on the terrace in each cell (3.3 per nm²). A learned potential relaxed 240 arrangements, and DFT 3 of the lowest that have just those ligands on the adatom, a further Cl near it and a whole terrace. The lowest that kept those ligands and the terrace in DFT began the search for paths. But the energies count from a form that r²SCAN+rVV10 puts about 0.15 eV lower. It came from a later check, which compared the minima that DFT had already met with any new ones that a learned potential proposed and DFT relaxed, with the further Cl at any distance. Another may be lower still.", "series": [{"series": "A metal's adatom takes a ligand from the terrace and desorbs (the element that it takes: Cl; the atoms of that element that it already has: 1; its other ligands, which are O atoms: 0; the atoms of that element on the cell's terrace: 4)", "what_changes": "the metal and its face", "here": "Ta on Ta(110)"}, {"series": "A metal's adatom takes a ligand from the terrace and desorbs (the metal and its face: Ta on Ta(110); the atoms of that element that it already has: 1; its other ligands, which are O atoms: 0; the atoms of that element on the cell's terrace: 4)", "what_changes": "the element that it takes", "here": "Cl"}, {"series": "A metal's adatom takes a ligand from the terrace and desorbs (the metal and its face: Ta on Ta(110); the element that it takes: Cl; its other ligands, which are O atoms: 0; the atoms of that element on the cell's terrace: 4)", "what_changes": "the atoms of that element that it already has", "here": 1}, {"series": "A metal's adatom takes a ligand from the terrace and desorbs (the metal and its face: Ta on Ta(110); the element that it takes: Cl; the atoms of that element that it already has: 1; the atoms of that element on the cell's terrace: 4)", "what_changes": "its other ligands, which are O atoms", "here": 0}, {"series": "A metal's adatom takes a ligand from the terrace and desorbs (the metal and its face: Ta on Ta(110); the element that it takes: Cl; the atoms of that element that it already has: 1; its other ligands, which are O atoms: 0)", "what_changes": "the atoms of that element on the cell's terrace", "here": 4}], "method": {"slab": "The slab was cut from the bulk crystal, with 4 atomic layers. The lowest 2 are held at the bulk's places. For this record DFT relaxed all but the 32 held atoms of the slab's 70 (Ta₆₅Cl₅), in a periodic cell of 11.41 by 11.41 Å at 109° (1.23 nm²) that is 22.5 Å high.", "dft": "Plane-wave PAW DFT, with a cutoff of 510 eV (around which the plane waves fade out), a 3×3 mesh of k-points shifted from Γ by 0.5 and 0.5 of a step, Gaussian smearing of 0.2 eV and a dipole correction. Each gas is one molecule in a box, at the same cutoff. Structures were converged on r²SCAN+rVV10's own forces, to 0.03 eV/Å unless a doubt says otherwise, by our optimiser, in which a learned potential only chooses the next point. Each energy is then a single point with a search for lower electronic states, magnetic ones included. The values in rev-vdW-DF2 and RPBE are such single points on r²SCAN+rVV10's structures, and not those methods' own minima or saddles. RPBE has no dispersion term, so can put a state that dispersion binds, as it does a large adsorbed molecule, far too high.", "search": "Paths were searched with the potential PET-MAD (PET-MAD-S 1.6, learned from r²SCAN without spin), with D3(BJ) added. From 2 choices of reacting atoms it relaxed 379 poses with the bonds half made, tried to climb from 6 of them to saddles, and drove the bonds from 40 other starts, and found 45 paths, repeats included. The choices were of these sorts: with Cl pulled along the terrace; with Cl pulled off the terrace. 3 of the lowest paths were then tried in DFT. Each saddle has a negative curvature in DFT, and was followed down on both sides. A lower path, or another reaction altogether, may exist. Beside those counts, a second search from 44 new starts, with another learned potential, offered DFT one further path. A further search with the first potential set a terrace's Cl down all around the group, and pulled it in from 5 places where it came to rest. That gave no path, or none that looked clearly better, for DFT to follow. The path from those searches leaves out a move of over 1 Å on the terrace. So a learned potential tried 258 hops, turns and uptakes, in search of a whole route, with any minima that the terrace's symmetry or an exchange of like atoms relates taken as one. DFT sized 3 routes, by a few steps of relaxation at new minima, and across the proposed modes of new saddles. The record gives the best that DFT then followed, with each saddle converged and followed down on both sides. Not every saddle's vibrations were calculated, and at those without, only a few directions were tested for a second negative curvature.", "zero_point_terms": "They are harmonic, from the vibrations of 8 atoms at and around the reacting bonds, with all the others held.", "warnings": "The optimiser's points go through the program's interface for dynamics, which can warn of a trajectory's energy whenever the search jumps to an unrelated structure. A real change of electronic state at a given structure shows against its single point, and is then listed as a doubt."}, "known_errors": ["This sort of step hasn't been checked against measurements. In a related check of 14 measured bonds of H, O, Cl and I atoms to metals, r²SCAN+rVV10 overbound by a mean 12% (28% in the four with a halogen), where RPBE erred by 5%.", "In 25 such steps whose site and path were searched again, from other seeds and harder, the barrier moved by a mean 0.09 eV (16%). It fell by 0.1 to 0.2 eV in four, and rose by 0.1 to 0.5 eV in six. ", "Energies are electronic ones, extrapolated to no smearing, with no zero-point, thermal or entropy terms and no spin–orbit coupling. They hold for this slab and coverage, and the slab's size wasn't varied for this case.", "The adatom stands for one that a step edge, an ion or earlier etching has supplied, and the cost of making it isn't included. Real metals often etch through a thicker reacted layer, or as dimers and trimers, which weren't calculated."], "doubts": ["The leaving molecule has an open shell, for which semilocal DFT without spin–orbit coupling is less sure. That bears only on the energies to the gas.", "Some of these results are doubtful; see the notes after them."], "reacting_bonds": {"mechanism_searched": "The adatom binds one more Cl, which may also stay bound to the terrace. The path ends at the adsorbed TaCl₂, if that has a minimum, and the desorption is then given only as an energy.", "bonds_to_form": ["Ta65–Cl67"], "bonds_free_to_break_or_stay": ["Ta55–Cl67", "Ta56–Cl67", "Ta60–Cl67"]}, "outcome": "7 saddles were found on the path. The step's largest rise is from the surface before the step to the products apart. At the barrier's saddle another adsorbed Cl moves most. The new bond forms over another saddle than the barrier's, which r²SCAN+rVV10 puts at +0.52 eV from the surface before the step. At the path's end the new ligand is on 1 terrace atom.", "values": [{"quantity": "barrier", "definition": "The energy of saddle 5 less that of the surface before the step. It's the path's largest rise from a minimum to a later saddle. Each method takes its own largest such value, among the sound states that it calculated, so in rev-vdW-DF2 and RPBE it's from the surface before the step to saddle 3.", "eV": {"r²SCAN+rVV10": 0.61, "rev-vdW-DF2": 0.49, "RPBE": 0.2}, "agreement": "The slab's 2 methods with dispersion span 0.12 eV, or 20% of r²SCAN+rVV10's value."}, {"quantity": "reverse barrier", "definition": "The energy of saddle 5 less that of the path's end. It's the largest such rise on the way back from the path's end, from a minimum that has the new bond, and before any clearly lower one that lacks it. Each method takes its own largest such value, among the sound states that it calculated, so in rev-vdW-DF2 and RPBE it's from the path's end to saddle 3.", "eV": {"r²SCAN+rVV10": 0.54, "rev-vdW-DF2": 0.57, "RPBE": 0.67}, "agreement": "The slab's 2 methods with dispersion span 0.03 eV, or 6% of r²SCAN+rVV10's value."}, {"quantity": "largest rise", "definition": "Each method's own largest rise from one state to a later one, between the reactants and the products, among the states that it calculated. In r²SCAN+rVV10 it's from the surface before the step to the products apart.", "eV": {"r²SCAN+rVV10": 5.72, "rev-vdW-DF2": 5.67, "RPBE": 4.4}, "agreement": "The slab's 2 methods with dispersion span 0.05 eV, or 1% of r²SCAN+rVV10's value.", "zero_point_term_to_add_eV": {"r²SCAN+rVV10": -0.04}}, {"quantity": "reaction energy", "definition": "The energy of the products apart less that of the surface before the step. It's negative where the step releases energy. The surface after is the lowest of 3 relaxed forms.", "eV": {"r²SCAN+rVV10": 5.72, "rev-vdW-DF2": 5.59, "RPBE": 3.93}, "agreement": "The slab's 2 methods with dispersion agree on the sign, and span 0.13 eV, or 2% of r²SCAN+rVV10's value. RPBE, without dispersion, has the same sign as r²SCAN+rVV10.", "zero_point_term_to_add_eV": {"r²SCAN+rVV10": -0.04}}, {"quantity": "reaction energy before anything leaves", "definition": "The energy of the path's end less that of the surface before the step. The path's end may not be the adsorbed product's lowest form.", "eV": {"r²SCAN+rVV10": 0.07, "rev-vdW-DF2": -0.08}, "zero_point_term_to_add_eV": {"r²SCAN+rVV10": 0.0}}, {"quantity": "desorption energy of what leaves", "definition": "The energy of the products apart less that of the path's end. It includes the surface's relaxation afterwards, and no barrier to it was searched for. The path's end may not be the adsorbed product's lowest form.", "eV": {"r²SCAN+rVV10": 5.65, "rev-vdW-DF2": 5.67, "RPBE": 4.4}, "agreement": "The slab's 2 methods with dispersion agree on the sign, and span 0.02 eV, or 0% of r²SCAN+rVV10's value. RPBE, without dispersion, has the same sign as r²SCAN+rVV10.", "zero_point_term_to_add_eV": {"r²SCAN+rVV10": -0.04}}], "notes": ["In the surface after the step the other adsorbed Cl atoms are in the lowest arrangement that was relaxed for this record, so the energies to the gas include their rearranging.", "A separate search found no form of the adsorbed product that lies more than 0.05 eV below the path's end in r²SCAN+rVV10.", "No rate is given, since the barrier or the vibrations that were calculated don't support one.", "In rev-vdW-DF2 the atoms' moments differ much from r²SCAN+rVV10's in the surface before the step and saddle 1.", "In RPBE the atoms' moments differ much from r²SCAN+rVV10's in the surface before the step and saddle 1."], "states": {"about": "All of these are r²SCAN+rVV10's, unless a key names another method. An atom's number is its place in the cell, and a bonded neighbour is any atom within about 1.3 times the sum of the covalent radii, which at a saddle can be a mere contact. Energies count from the surface before the step, with any arriving gas far away. An imaginary wavenumber is from DFT's curvature along a direction that the optimiser's model gave, so its size is a lower limit. Atoms' moments are Hirshfeld's. Where a molecule has no bound empty level, its LUMO is a state of its box. A d band's centre is taken from 10 eV below the Fermi level to 5 eV above. The dipole is the whole cell's, and is positive where its positive end is on top.", "in_order": [{"state": "the surface before the step", "is": "a minimum", "energy_eV": 0.0, "lengths_Å": {"Ta65–Cl67": 5.63, "Ta55–Cl67": 5.17, "Ta56–Cl67": 4.4, "Ta60–Cl67": 2.54}, "bonded_neighbours_Å": {"Ta55": "Cl68 2.55, 10 Ta at 2.75 to 3.47", "Ta56": "11 Ta at 2.78 to 3.35", "Ta60": "Cl67 2.54, 10 Ta at 2.77 to 3.51", "Ta65": "Ta52 2.51, Ta53 2.65, Ta56 2.78, Ta49 3.06, Cl66 2.67", "Cl67": "Ta60 2.54, Ta61 2.55, Ta57 2.84, Ta64 2.88"}, "bader_charges_e": {"Ta55": 0.05, "Ta56": 0.09, "Ta60": 0.08, "Ta65": -0.06, "Cl67": -0.72}, "moments_muB": {"cell": 0.56, "Ta55": -0.01, "Ta56": 0.08, "Ta60": 0.0, "Ta65": 0.68, "Cl67": 0.0}, "work_function_eV": 4.02, "d_band_centres_from_the_fermi_level_eV": {"Ta55": 0.56, "Ta56": 0.58, "Ta60": 0.44, "Ta65": 0.61}, "dipole_e_Å": 0.68}, {"state": "the path's start", "is": "a minimum", "energy_eV": 0.0, "lengths_Å": {"Ta65–Cl67": 5.63, "Ta55–Cl67": 5.17, "Ta56–Cl67": 4.4, "Ta60–Cl67": 2.54}}, {"state": "saddle 1", "is": "a saddle", "energy_eV": 0.31, "lengths_Å": {"Ta65–Cl67": 5.45, "Ta55–Cl67": 5.15, "Ta56–Cl67": 4.4, "Ta60–Cl67": 2.54}, "angles_deg": {"Ta55–Cl67–Ta65": 56, "Ta56–Cl67–Ta65": 31, "Ta60–Cl67–Ta65": 66}, "imaginary_wavenumber_per_cm": 96, "bonded_neighbours_Å": {"Ta55": "Cl68 2.55, 10 Ta at 2.76 to 3.52", "Ta56": "11 Ta at 2.76 to 3.32", "Ta60": "Cl67 2.54, 10 Ta at 2.77 to 3.50", "Ta65": "Cl66 2.46, Ta52 2.59, Ta53 2.62, Ta56 2.79, Ta49 3.12", "Cl67": "Ta60 2.54, Ta61 2.55, Ta57 2.83, Ta64 2.92"}, "bader_charges_e": {"Ta55": 0.05, "Ta56": 0.02, "Ta60": 0.09, "Ta65": 0.11, "Cl67": -0.72}, "moments_muB": {"cell": 0.56, "Ta55": 0.01, "Ta56": 0.16, "Ta60": 0.0, "Ta65": 0.6, "Cl67": 0.0}, "work_function_eV": 4.1, "dipole_e_Å": 0.63, "other_bonds_since_the_reactants": "Ta53–Cl66 and Ta54–Cl66 parted"}, {"state": "intermediate 1", "is": "a minimum", "energy_eV": 0.08, "lengths_Å": {"Ta65–Cl67": 5.64, "Ta55–Cl67": 5.16, "Ta56–Cl67": 4.45, "Ta60–Cl67": 2.54}, "other_bonds_since_the_reactants": "Ta53–Cl66 and Ta54–Cl66 parted"}, {"state": "saddle 2", "is": "a saddle", "energy_eV": 0.56, "lengths_Å": {"Ta65–Cl67": 4.23, "Ta55–Cl67": 4.55, "Ta56–Cl67": 3.47, "Ta60–Cl67": 2.47}, "angles_deg": {"Ta55–Cl67–Ta65": 73, "Ta56–Cl67–Ta65": 43, "Ta60–Cl67–Ta65": 98}, "imaginary_wavenumber_per_cm": 63, "bonded_neighbours_Å": {"Ta55": "Cl68 2.56, 10 Ta at 2.74 to 3.50", "Ta56": "11 Ta at 2.79 to 3.32", "Ta60": "Cl67 2.47, 10 Ta at 2.86 to 3.39", "Ta65": "Cl66 2.42, Ta52 2.62, Ta53 2.63, Ta49 2.92, Ta56 2.93", "Cl67": "Ta60 2.47, Ta57 2.56"}, "bader_charges_e": {"Ta55": 0.05, "Ta56": 0.04, "Ta60": 0.28, "Ta65": 0.18, "Cl67": -0.69}, "work_function_eV": 4.24, "dipole_e_Å": 0.53, "other_bonds_since_the_reactants": "Ta53–Cl66, Ta54–Cl66, Ta61–Cl67 and Ta64–Cl67 parted"}, {"state": "intermediate 2", "is": "a minimum", "energy_eV": 0.37, "lengths_Å": {"Ta65–Cl67": 3.4, "Ta55–Cl67": 4.09, "Ta56–Cl67": 2.67, "Ta60–Cl67": 2.55}, "other_bonds_since_the_reactants": "Ta54–Cl68 and Ta60–Cl69 formed, and Ta51–Cl68, Ta53–Cl66, Ta54–Cl66, Ta61–Cl67 and Ta64–Cl67 parted"}, {"state": "saddle 3", "is": "a saddle", "energy_eV": 0.6, "lengths_Å": {"Ta65–Cl67": 3.57, "Ta55–Cl67": 3.5, "Ta56–Cl67": 2.58, "Ta60–Cl67": 2.51}, "angles_deg": {"Ta55–Cl67–Ta65": 98, "Ta56–Cl67–Ta65": 54, "Ta60–Cl67–Ta65": 120}, "imaginary_wavenumber_per_cm": 100, "bonded_neighbours_Å": {"Ta55": "Cl68 2.55, 10 Ta at 2.76 to 3.44", "Ta56": "Cl67 2.58, 11 Ta at 2.79 to 3.33", "Ta60": "Cl67 2.51, 10 Ta at 2.81 to 3.33", "Ta65": "Cl66 2.41, Ta53 2.61, Ta52 2.64, Ta56 2.91, Ta49 2.94", "Cl67": "Ta60 2.51, Ta56 2.58"}, "bader_charges_e": {"Ta55": 0.09, "Ta56": 0.23, "Ta60": 0.26, "Ta65": 0.22, "Cl67": -0.73}, "work_function_eV": 4.16, "dipole_e_Å": 0.58, "other_bonds_since_the_reactants": "Ta54–Cl68 formed, and Ta51–Cl68, Ta53–Cl66, Ta54–Cl66, Ta61–Cl67 and Ta64–Cl67 parted"}, {"state": "intermediate 3", "is": "a minimum", "energy_eV": 0.12, "lengths_Å": {"Ta65–Cl67": 4.03, "Ta55–Cl67": 2.56, "Ta56–Cl67": 2.57, "Ta60–Cl67": 2.58}, "other_bonds_since_the_reactants": "Ta54–Cl68 formed, and Ta51–Cl68, Ta53–Cl66, Ta54–Cl66, Ta57–Cl67, Ta61–Cl67 and Ta64–Cl67 parted"}, {"state": "saddle 4", "is": "a saddle", "energy_eV": 0.52, "lengths_Å": {"Ta65–Cl67": 4.21, "Ta55–Cl67": 2.55, "Ta56–Cl67": 2.65, "Ta60–Cl67": 2.54}, "angles_deg": {"Ta55–Cl67–Ta65": 101, "Ta56–Cl67–Ta65": 43, "Ta60–Cl67–Ta65": 101}, "imaginary_wavenumber_per_cm": 82, "bonded_neighbours_Å": {"Ta55": "Cl67 2.55, Cl68 2.58, 10 Ta at 2.78 to 3.38", "Ta56": "Cl67 2.65, 11 Ta at 2.83 to 3.35", "Ta60": "Cl67 2.54, 10 Ta at 2.76 to 3.38", "Ta65": "Cl66 2.41, Ta53 2.61, Ta52 2.64, Ta56 2.90, Ta49 2.91", "Cl67": "Ta60 2.54, Ta55 2.55, Ta56 2.65"}, "bader_charges_e": {"Ta55": 0.24, "Ta56": 0.2, "Ta60": 0.08, "Ta65": 0.19, "Cl67": -0.73}, "work_function_eV": 4.2, "dipole_e_Å": 0.55, "other_bonds_since_the_reactants": "Ta54–Cl68 formed, and Ta51–Cl68, Ta53–Cl66, Ta54–Cl66, Ta57–Cl67, Ta61–Cl67, Ta64–Cl67 and Ta64–Cl69 parted"}, {"state": "intermediate 4", "is": "a minimum", "energy_eV": 0.26, "lengths_Å": {"Ta65–Cl67": 4.17, "Ta55–Cl67": 2.55, "Ta56–Cl67": 2.62, "Ta60–Cl67": 2.55}, "other_bonds_since_the_reactants": "Ta54–Cl68, Ta58–Cl69 and Ta61–Cl70 formed, and Ta51–Cl68, Ta53–Cl66, Ta54–Cl66, Ta57–Cl67, Ta61–Cl67, Ta64–Cl67 and Ta64–Cl69 parted"}, {"state": "saddle 5", "is": "a saddle", "energy_eV": 0.61, "lengths_Å": {"Ta65–Cl67": 4.0, "Ta55–Cl67": 2.58, "Ta56–Cl67": 2.57, "Ta60–Cl67": 2.57}, "angles_deg": {"Ta55–Cl67–Ta65": 106, "Ta56–Cl67–Ta65": 47, "Ta60–Cl67–Ta65": 107}, "imaginary_wavenumber_per_cm": 80, "bonded_neighbours_Å": {"Ta55": "Cl68 2.56, Cl67 2.58, 10 Ta at 2.80 to 3.41", "Ta56": "Cl67 2.57, 11 Ta at 2.81 to 3.35", "Ta60": "Cl67 2.57, 10 Ta at 2.79 to 3.36", "Ta65": "Cl66 2.40, Ta53 2.62, Ta52 2.65, Ta56 2.91, Ta49 2.93", "Cl67": "Ta56 2.57, Ta60 2.57, Ta55 2.58"}, "bader_charges_e": {"Ta55": 0.28, "Ta56": 0.23, "Ta60": 0.11, "Ta65": 0.2, "Cl67": -0.73}, "work_function_eV": 4.19, "dipole_e_Å": 0.56, "other_bonds_since_the_reactants": "Ta54–Cl68, Ta58–Cl69, Ta61–Cl70 and Ta62–Cl69 formed, and Ta51–Cl68, Ta53–Cl66, Ta54–Cl66, Ta57–Cl67, Ta58–Cl70, Ta59–Cl69, Ta61–Cl67, Ta62–Cl70 and 2 more parted"}, {"state": "intermediate 5", "is": "a minimum", "energy_eV": 0.21, "lengths_Å": {"Ta65–Cl67": 3.96, "Ta55–Cl67": 2.57, "Ta56–Cl67": 2.54, "Ta60–Cl67": 2.61}, "other_bonds_since_the_reactants": "Ta54–Cl68, Ta58–Cl69, Ta60–Cl70, Ta61–Cl70 and Ta62–Cl69 formed, and Ta51–Cl68, Ta53–Cl66, Ta54–Cl66, Ta57–Cl67, Ta58–Cl70, Ta59–Cl69, Ta61–Cl67, Ta62–Cl70 and 2 more parted"}, {"state": "saddle 6", "is": "a saddle", "energy_eV": 0.22, "lengths_Å": {"Ta65–Cl67": 3.95, "Ta55–Cl67": 2.57, "Ta56–Cl67": 2.54, "Ta60–Cl67": 2.61}, "angles_deg": {"Ta55–Cl67–Ta65": 109, "Ta56–Cl67–Ta65": 48, "Ta60–Cl67–Ta65": 107}, "imaginary_wavenumber_per_cm": 31, "bonded_neighbours_Å": {"Ta55": "Cl68 2.56, Cl67 2.57, 10 Ta at 2.80 to 3.44", "Ta56": "Cl67 2.54, 11 Ta at 2.81 to 3.36", "Ta60": "Cl70 2.56, Cl67 2.61, 10 Ta at 2.80 to 3.45", "Ta65": "Cl66 2.41, Ta53 2.62, Ta52 2.64, Ta49 2.93, Ta56 2.93", "Cl67": "Ta56 2.54, Ta55 2.57, Ta60 2.61"}, "bader_charges_e": {"Ta55": 0.29, "Ta56": 0.24, "Ta60": 0.27, "Ta65": 0.18, "Cl67": -0.72}, "work_function_eV": 4.17, "dipole_e_Å": 0.58, "other_bonds_since_the_reactants": "Ta54–Cl68, Ta58–Cl69, Ta60–Cl70, Ta61–Cl70 and Ta62–Cl69 formed, and Ta51–Cl68, Ta53–Cl66, Ta54–Cl66, Ta57–Cl67, Ta58–Cl70, Ta61–Cl67, Ta62–Cl70, Ta64–Cl67 and 1 more parted"}, {"state": "intermediate 6", "is": "a minimum", "energy_eV": 0.21, "lengths_Å": {"Ta65–Cl67": 3.95, "Ta55–Cl67": 2.57, "Ta56–Cl67": 2.54, "Ta60–Cl67": 2.61}, "other_bonds_since_the_reactants": "Ta54–Cl68, Ta58–Cl69, Ta60–Cl70 and Ta61–Cl70 formed, and Ta51–Cl68, Ta53–Cl66, Ta54–Cl66, Ta57–Cl67, Ta58–Cl70, Ta61–Cl67, Ta62–Cl70, Ta64–Cl67 and 1 more parted"}, {"state": "saddle 7", "is": "a saddle", "energy_eV": 0.52, "lengths_Å": {"Ta65–Cl67": 2.98, "Ta55–Cl67": 2.92, "Ta56–Cl67": 2.5, "Ta60–Cl67": 3.12}, "angles_deg": {"Ta55–Cl67–Ta65": 117, "Ta56–Cl67–Ta65": 61, "Ta60–Cl67–Ta65": 112}, "imaginary_wavenumber_per_cm": 124, "bonded_neighbours_Å": {"Ta55": "Cl68 2.55, Cl67 2.92, 10 Ta at 2.75 to 3.52", "Ta56": "Cl67 2.50, 11 Ta at 2.78 to 3.35", "Ta60": "Cl70 2.54, 10 Ta at 2.77 to 3.46", "Ta65": "Cl66 2.41, Cl67 2.98, Ta52 2.65, Ta53 2.66, Ta56 2.82, Ta49 3.12", "Cl67": "Ta56 2.50, Ta55 2.92, Ta65 2.98"}, "bader_charges_e": {"Ta55": 0.19, "Ta56": 0.28, "Ta60": 0.16, "Ta65": 0.32, "Cl67": -0.72}, "work_function_eV": 4.22, "dipole_e_Å": 0.54, "other_bonds_since_the_reactants": "Ta58–Cl69, Ta60–Cl70 and Ta61–Cl70 formed, and Ta51–Cl68, Ta53–Cl66, Ta54–Cl66, Ta57–Cl67, Ta58–Cl70, Ta61–Cl67, Ta62–Cl70, Ta64–Cl67 and 1 more parted"}, {"state": "the path's end", "is": "a minimum", "energy_eV": 0.07, "lengths_Å": {"Ta65–Cl67": 2.4, "Ta55–Cl67": 3.97, "Ta56–Cl67": 2.56, "Ta60–Cl67": 3.91}, "bonded_neighbours_Å": {"Ta55": "Cl68 2.55, 10 Ta at 2.76 to 3.49", "Ta56": "Cl67 2.56, 11 Ta at 2.85 to 3.41", "Ta60": "Cl70 2.54, 10 Ta at 2.76 to 3.49", "Ta65": "Cl66 2.40, Cl67 2.40, Ta53 2.68, Ta52 2.69, Ta56 2.98, Ta49 2.99", "Cl67": "Ta65 2.40, Ta56 2.56"}, "bader_charges_e": {"Ta55": 0.1, "Ta56": 0.32, "Ta60": 0.11, "Ta65": 0.54, "Cl67": -0.69}, "work_function_eV": 4.31, "dipole_e_Å": 0.49, "other_bonds_since_the_reactants": "Ta58–Cl69, Ta60–Cl70 and Ta61–Cl70 formed, and Ta51–Cl68, Ta53–Cl66, Ta54–Cl66, Ta57–Cl67, Ta58–Cl70, Ta61–Cl67, Ta62–Cl70, Ta64–Cl67 and 1 more parted"}, {"state": "the surface after the step", "is": "a minimum", "bonded_neighbours_Å": {"Ta55": "Cl68 2.53, 10 Ta at 2.78 to 3.53", "Ta56": "10 Ta at 2.77 to 3.29", "Ta60": "Cl69 2.53, 10 Ta at 2.78 to 3.53"}, "bader_charges_e": {"Ta55": 0.11, "Ta56": -0.14, "Ta60": 0.11}, "work_function_eV": 4.57, "dipole_e_Å": 0.32}, {"state": "the leaving gas", "is": "a molecule of TaCl₂", "lengths_Å": {"Ta65–Cl67": 2.28}, "bonded_neighbours_Å": {"Ta65": "Cl67 2.28, Cl66 2.28", "Cl67": "Ta65 2.28"}, "bader_charges_e": {"Ta65": 1.25, "Cl67": -0.62}, "moments_muB": {"molecule": 3.0, "Ta65": 2.96}, "homo_lumo_gap_eV": {"r²SCAN+rVV10": 1.71}}]}, "structures": {"about": "Positions in Å of the reacting groups and the atoms that hold them, with the vacuum along +z. The minima and saddles are r²SCAN+rVV10's. The slab is periodic in its plane, so two bonded atoms may be printed a cell apart.", "the path's start": "Ta49 3.77 5.32 12.97; Ta52 4.70 2.58 12.74; Ta53 6.71 5.40 12.86; Ta54 5.74 8.13 12.95; Ta55 8.63 0.05 12.95; Ta56 7.60 2.72 12.90; Ta57 9.49 5.31 13.01; Ta60 10.40 2.59 12.90; Ta61 1.02 5.46 12.90; Ta64 1.88 2.77 13.02; Ta65 5.74 3.76 14.70; Cl66 5.27 6.38 14.84; Cl67 11.37 4.05 14.74", "saddle 1": "Ta49 3.76 5.29 13.03; Ta52 4.73 2.61 12.80; Ta53 6.71 5.43 12.85; Ta54 5.70 8.19 12.93; Ta55 8.64 0.07 12.94; Ta56 7.62 2.71 12.85; Ta57 9.50 5.31 13.02; Ta60 10.40 2.60 12.90; Ta61 1.01 5.45 12.89; Ta64 1.90 2.76 13.00; Ta65 5.92 3.83 14.75; Cl66 4.71 5.89 15.33; Cl67 11.36 4.06 14.74", "saddle 2": "Ta49 3.75 5.31 13.10; Ta52 4.75 2.63 12.82; Ta53 6.70 5.45 12.79; Ta54 5.72 8.14 12.93; Ta55 8.65 0.07 12.93; Ta56 7.56 2.71 12.90; Ta57 9.48 5.31 13.09; Ta60 10.44 2.62 13.02; Ta61 0.94 5.40 12.82; Ta64 1.93 2.80 12.91; Ta65 5.76 4.04 14.79; Cl66 3.97 5.42 15.65; Cl67 9.97 3.83 15.12", "saddle 3": "Ta49 3.73 5.31 13.09; Ta52 4.75 2.65 12.85; Ta53 6.68 5.44 12.78; Ta54 5.75 8.15 12.92; Ta55 8.64 0.00 12.93; Ta56 7.54 2.72 12.95; Ta57 9.47 5.30 12.99; Ta60 10.53 2.70 12.97; Ta61 0.91 5.38 12.89; Ta64 1.94 2.81 12.92; Ta65 5.77 4.09 14.82; Cl66 3.97 5.45 15.64; Cl67 9.08 2.78 15.02", "saddle 4": "Ta49 3.73 5.31 13.09; Ta52 4.74 2.62 12.84; Ta53 6.68 5.44 12.79; Ta54 5.73 8.12 12.93; Ta55 8.57 -0.03 12.97; Ta56 7.57 2.75 12.99; Ta57 9.48 5.31 12.94; Ta60 10.51 2.75 12.92; Ta61 0.90 5.38 12.88; Ta64 1.87 2.81 12.88; Ta65 5.73 4.07 14.80; Cl66 3.92 5.41 15.66; Cl67 9.18 1.65 14.79", "saddle 5": "Ta49 3.77 5.34 13.09; Ta52 4.73 2.65 12.86; Ta53 6.66 5.46 12.82; Ta54 5.71 8.10 12.91; Ta55 8.61 0.00 12.99; Ta56 7.54 2.77 12.97; Ta57 9.44 5.34 12.95; Ta60 10.54 2.64 12.96; Ta61 0.97 5.44 12.97; Ta64 1.92 2.73 12.85; Ta65 5.74 4.08 14.85; Cl66 3.92 5.41 15.67; Cl67 9.01 1.77 14.83", "saddle 6": "Ta49 3.76 5.38 13.07; Ta52 4.71 2.67 12.86; Ta53 6.68 5.44 12.83; Ta54 5.69 8.08 12.90; Ta55 8.65 0.00 13.00; Ta56 7.51 2.74 12.98; Ta57 9.50 5.39 12.92; Ta60 10.49 2.61 12.99; Ta61 0.94 5.51 12.95; Ta64 1.89 2.72 12.86; Ta65 5.70 4.09 14.85; Cl66 3.87 5.42 15.66; Cl67 8.88 1.75 14.87", "saddle 7": "Ta49 3.79 5.33 13.15; Ta52 4.74 2.64 12.84; Ta53 6.68 5.42 12.85; Ta54 5.69 8.11 12.89; Ta55 8.67 0.05 13.02; Ta56 7.56 2.74 12.85; Ta57 9.49 5.41 12.92; Ta60 10.47 2.59 13.00; Ta61 0.96 5.49 12.96; Ta64 1.87 2.71 12.82; Ta65 5.93 3.85 14.87; Cl66 4.10 5.21 15.67; Cl67 8.27 2.03 15.14", "the path's end": "Ta49 3.77 5.37 13.09; Ta52 4.74 2.66 12.86; Ta53 6.68 5.42 12.83; Ta54 5.70 8.07 12.89; Ta55 8.68 0.03 12.95; Ta56 7.60 2.66 13.09; Ta57 9.50 5.38 12.90; Ta60 10.46 2.57 12.95; Ta61 0.93 5.50 12.95; Ta64 1.90 2.71 12.83; Ta65 5.73 4.07 14.93; Cl66 3.86 5.40 15.64; Cl67 7.62 2.76 15.64"}, "notes_on_the_results": {"doubts": ["By intermediate 4, Ta58–Cl69 formed too. The equation doesn't show that, and the energies include it.", "By saddle 5, Ta62–Cl69 formed too. The equation doesn't show that, and the energies include it.", "At saddle 5 none of the step's own bonds is clearly forming or breaking: each is either well beyond a bond's length or little changed by the unstable mode, in which Cl70 moves most. So it's either a very loose saddle or that of another motion on the way, such as a group's turning. Values that rest on it are this path's, and a better path may lie lower.", "The single point of the surface before the step has a force of 0.30 eV/Å, where the run that made its structure had 0.02. That run had no spin, and the single point has moments.", "The single point of the path's start has a force of 0.30 eV/Å, where the run that made its structure had 0.02. That run had no spin, and the single point has moments.", "The single point of saddle 1 has a force of 0.20 eV/Å, where the run that made its structure had 0.01. That run had no spin, and the single point has moments."]}, "run_times": ["search for an adatom's site with the learned potential PET-MAD and D3(BJ), 2 runs (70 atoms): 494 to 534 s each on 16 vCPUs (AMD EPYC).", "r²SCAN+rVV10 relaxation, with the learned potential PET-MAD choosing the steps, 11 runs (67 to 70 atoms): 246 to 1,783 s each on 16 vCPUs (AMD EPYC, AMD EPYC 9755, Intel Xeon).", "r²SCAN+rVV10 single point, with a search for lower electronic states, 26 runs (67 to 70 atoms): 941 to 4,030 s each on 16 vCPUs (AMD EPYC, AMD EPYC 9755, Intel Xeon, Intel Xeon 6975P-C, Intel Xeon Platinum 8375C, Intel Xeon Platinum 8488C).", "r²SCAN+rVV10 relaxations of a molecule in the DFT code, from several shapes and spins (3 atoms): 344 s on 8 vCPUs (AMD EPYC).", "starts for a second search with the learned potential PET-MAD and D3(BJ), 2 runs (70 atoms): 77 to 98 s each on 8 vCPUs (AMD EPYC).", "searches for saddles and their ends with a learned potential, and not DFT, 7 runs (70 atoms): 13 to 72 s each on one shared H100.", "single points on a second search's paths with the learned potential PET-MAD and D3(BJ), 2 runs (70 atoms): 20 to 23 s each on 4 vCPUs (AMD EPYC, Intel Xeon).", "search for the step's paths with the learned potential PET-MAD and D3(BJ), 2 runs (70 atoms): 194 to 291 s each on 16 vCPUs (AMD EPYC).", "r²SCAN+rVV10 search for saddles and their ends in the DFT code, with the learned potential PET-MAD choosing the steps, 2 runs (70 atoms): 1,996 to 11,243 s each on 16 vCPUs (AMD EPYC).", "relaxations with the learned potential PET-MAD and D3(BJ) (67 atoms): 178 s on 8 vCPUs (Intel Xeon).", "r²SCAN+rVV10 relaxation of a molecule in the DFT code, with the learned potential PET-MAD choosing the steps, 2 runs (3 atoms): 75 to 115 s each on 8 vCPUs (Intel Xeon).", "r²SCAN+rVV10 single point of a molecule in the DFT code, with a search for lower electronic states, 2 runs (3 atoms): 40 to 43 s each on 8 vCPUs (AMD EPYC).", "rev-vdW-DF2 single point of a molecule in the DFT code, with a search for lower electronic states (3 atoms): 64 s on 8 vCPUs (AMD EPYC 9755).", "RPBE single point of a molecule in the DFT code, with a search for lower electronic states (3 atoms): 23 s on 8 vCPUs (Intel Xeon).", "rev-vdW-DF2 single point, with a search for lower electronic states (70 atoms): 673 s on 32 vCPUs (AMD EPYC 9755).", "RPBE single point, with a search for lower electronic states (70 atoms): 534 s on 32 vCPUs (AMD EPYC 9755).", "rev-vdW-DF2 single points on 3 structures in the DFT code, with a search for lower electronic states (70 atoms): 3,442 s on 16 vCPUs (AMD EPYC 9755).", "RPBE single points on 3 structures in the DFT code, with a search for lower electronic states (70 atoms): 1,503 s on 16 vCPUs (AMD EPYC).", "r²SCAN+rVV10 force constants by finite differences in the DFT code, 6 runs (67 to 70 atoms): 2,466 to 6,016 s each on 16 vCPUs (AMD EPYC, AMD EPYC 9755, Intel Xeon).", "r²SCAN+rVV10 force constants by finite differences in the DFT code (3 atoms): 236 s on 8 vCPUs (AMD EPYC 9755).", "search for paths from an adatom's other sides with the learned potential PET-MAD and D3(BJ) (70 atoms): 526 s on 16 vCPUs (Intel Xeon).", "r²SCAN+rVV10 relaxation, with the learned potential PET-MAD choosing the steps, 3 runs (70 atoms): 1,004 to 1,423 s each on 32 vCPUs (AMD EPYC 9755).", "r²SCAN+rVV10 single point, with a search for lower electronic states, 3 runs (70 atoms): 866 to 968 s each on 32 vCPUs (AMD EPYC 9755).", "rev-vdW-DF2 single point, with a search for lower electronic states (70 atoms): 1,063 s on 16 vCPUs (AMD EPYC 9755).", "RPBE single point, with a search for lower electronic states (70 atoms): 1,082 s on 16 vCPUs (AMD EPYC 9755).", "relaxations with a learned potential, and not DFT (70 atoms): 1 s on one shared H100.", "r²SCAN+rVV10 rough relaxation of a proposed saddle across its mode in the DFT code, with the learned potential PET-MAD choosing the steps, 14 runs (70 atoms): 274 to 486 s each on 16 vCPUs (AMD EPYC 9755).", "r²SCAN+rVV10 rough relaxation of a proposed minimum in the DFT code, with the learned potential PET-MAD choosing the steps, 11 runs (70 atoms): 261 to 402 s each on 16 vCPUs (AMD EPYC 9755).", "rev-vdW-DF2 single points on 9 structures in the DFT code, with a search for lower electronic states (70 atoms): 5,553 s on 32 vCPUs (AMD EPYC 9755).", "RPBE single points on 9 structures in the DFT code, with a search for lower electronic states (70 atoms): 6,150 s on 32 vCPUs (AMD EPYC 9755)."]}